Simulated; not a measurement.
{"formula": "La2PtAuGe4", "space_group": "Amm2", "property": "orbital make-up of the electronic states", "method": {"name": "r²SCAN, with Löwdin's projections of the states", "program": "our DFT code", "known_error": "In our tests on 61 crystals, our DFT code and VASP agreed within 0.05 eV on a centre and 1 point on a share nine times in ten, but another choice of orbitals often changes a share by 10 to 60% of itself, and typically moves a centre by 0.1 eV, or by 0.3 for an early metal's d and 0.7 for a metal's p."}, "notes": ["Our DFT code projects the states on free atoms' orbitals, made orthogonal by Löwdin's method, and our own script averages over energy, so counts and shares are approximate.", "A shell's centre is the mean energy of the middle 80% of its filled states, over all its element's atoms, and its marks are the means around their 10% and 90% points. Its count includes its share of the bonds, so a formally empty shell has one too.", "Energies are from the Fermi level, and states are counted down to −12 eV, or −17 for La 5d, Ge 4s and Ge 4p. A shell may have gaps between its marks, so its centre is a mean and needn't be a level. Weight in a distant band can pull a mark far out, and the centre too.", "Densities of states are of both spins, and are converged to about 5%, except beside narrow peaks and in dips. Those at the Fermi level are averaged over about 0.1 eV, so beside a steep edge they take in its tail.", "The rest of the states lies in shells that aren't named, such as most elements' outer s, or in no orbital, as between the atoms. Most metals' empty p shells aren't projected on, so their neighbours' counts and shares take in part of that weight.", "The d shell of La is wide enough to take in part of the neighbours' states, so its weight in the filled states and at the Fermi level can be too high.", "The f shell of La is empty in the free atom, so its count is mixed in from other states, and its weight in the filled states and at the Fermi level depends much on the projection.", "These states are calculated without spin–orbit coupling, which would split Au 5d and Pt 5d."], "structure": {"cell": {"a": 4.464, "b": 4.458, "c": 17.469}, "sites": [["La", "2a", 0, 0, 0], ["La", "2b", 0.5, 0, 0.2138], ["Pt", "2a", 0, 0, 0.7888], ["Au", "2b", 0.5, 0, 0.4353], ["Ge", "2a", 0, 0, 0.3555], ["Ge", "2a", 0, 0, 0.647], ["Ge", "2b", 0.5, 0, 0.5784], ["Ge", "2b", 0.5, 0, 0.8558]], "relaxed_in": "r²SCAN", "starting_structure": "a calculated one from the Open Quantum Materials Database"}, "values": {"filled_shells": {"La 5d": {"electrons_per_atom": 2.1, "centre_eV": -2.69, "lower_mark_eV": -8.4, "upper_mark_eV": -0.5}, "La 4f": {"electrons_per_atom": 0.2, "centre_eV": -1.83, "lower_mark_eV": -5.9, "upper_mark_eV": -0.2}, "Pt 5d": {"electrons_per_atom": 8.9, "centre_eV": -4.18, "lower_mark_eV": -6.0, "upper_mark_eV": -2.1}, "Au 5d": {"electrons_per_atom": 9.5, "centre_eV": -5.66, "lower_mark_eV": -6.9, "upper_mark_eV": -4.0}, "Ge 4s": {"electrons_per_atom": 1.4, "centre_eV": -8.84, "lower_mark_eV": -11.0, "upper_mark_eV": -2.7}, "Ge 4p": {"electrons_per_atom": 2.8, "centre_eV": -3.4, "lower_mark_eV": -7.3, "upper_mark_eV": -0.9}}, "states_at_the_fermi_level_per_eV_per_atom": 0.35, "mean_states_per_eV_per_atom_in_ranges_from_the_fermi_level": {"−1.5 to 0 eV": 0.46, "−0.3 to 0 eV": 0.31, "0 to 0.3 eV": 0.35, "0 to 1.5 eV": 0.41}, "shares_at_the_fermi_level_percent": {"Ge 4p": 37, "La 5d": 31, "Pt 5d": 8, "La 4f": 7, "Ge 4s": 7, "Au 5d": 4, "the rest": 7}, "states_at_the_fermi_level_per_eV_per_atom_of_its_element": {"La 5d": 0.42, "La 4f": 0.1, "Pt 5d": 0.22, "Au 5d": 0.1, "Ge 4s": 0.049, "Ge 4p": 0.26}}, "ground_state": {"method": "r²SCAN", "program": "our DFT code", "energy_above_hull_meV_per_atom": 11, "magnetic_order": "none"}, "notes_on_the_results": {"notes": ["Within 1.5 eV of the Fermi level the density of states, per eV and atom and averaged over about 0.1 eV, is highest (0.84) at the upper end of that range. Within 1.5 eV of the Fermi level it is lowest (0.26) at +0.45 eV."]}, "run_times": {"this_property": ["Our DFT code, r²SCAN single point with density of states (8 atoms, 8×8×8 k-mesh, 15×15×15 k-mesh for the density of states): 75 s on 16 vCPUs (AMD EPYC)."]}}